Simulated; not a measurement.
{"formula": "Ca2La2N3", "space_group": "C2/m", "property": "Bader charges", "method": {"name": "r²SCAN, with Bader's analysis of the density", "program": "our DFT code", "known_error": "In our tests on over 100 crystals, our DFT code's and VASP's mean charges of an element differed by 0.01 e in the median, and by about 0.3 e at most, in perchlorates, where our DFT code's match a calculation with all the electrons."}, "notes": ["A Bader charge is not an oxidation state: in a salt it's usually smaller, and in an alloy it also counts how the atoms share the space.", "Our own script averages the atoms' charges, and gives any maximum of the density on a bond between two like atoms of a non-metal or metalloid to those atoms.", "Electrons between the atoms, as in an electride, count as an atom's unless the density has a maximum there.", "The remaining notes are on the crystal's structure and ground state.", "r²SCAN can give a metal moments that are too large, or that the real one lacks, and can choose the wrong order."], "caution": "The crystal's structure or ground state is in some doubt; see the notes after the results.", "structure": {"cell": {"a": 12.451, "b": 3.717, "c": 6.261, "beta": 103.41}, "sites": [["Ca", "4i", 0.1468, 0, 0.3584], ["La", "4i", 0.3773, 0, 0.1173], ["N", "2a", 0, 0, 0], ["N", "4i", 0.2499, 0, 0.7607]], "relaxed_in": "r²SCAN", "starting_structure": "a calculated one from the Alexandria database"}, "values": {"mean_charges_e": {"Ca": 1.37, "La": 1.48, "N": -1.9}, "mean_basin_volumes_Å3": {"Ca": 14.9, "La": 27.0, "N": 19.1}}, "ground_state": {"method": "r²SCAN", "program": "our DFT code", "energy_above_hull_meV_per_atom": 26, "magnetic_order": "ferromagnetic", "kind_of_order_is_decided_in_this_method": false}, "notes_on_the_results": {"notes": ["The remaining notes are on the crystal's structure and ground state.", "The magnetic order is undecided, since a rougher run with opposed spins, which are slight within the atomic spheres, ended near or below parallel spins and wasn't followed up.", "The ground state's bands, in r²SCAN, touch or overlap only slightly, and that functional can close a real gap."]}, "run_times": {"this_property": ["Our DFT code, r²SCAN single point with Bader charges (7 atoms, 640 k-points, spin-polarised): 40 s on 16 vCPUs (AMD EPYC)."]}}